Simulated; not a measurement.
{"formula": "ScCo3Si2", "space_group": "C2/m", "property": "plasma frequency and Fermi velocity", "method": {"name": "r²SCAN", "program": "The DFT code and BoltzTraP2 26.3.1", "known_error": "In our tests on 28 metals, its plasma frequencies missed the measured ones by 13% in the median and were mostly too high, most of all in the magnets Fe and FeSn, at 1.7 and 2.6 times the measured."}, "notes": ["BoltzTraP2 interpolated the bands from 702 irreducible k-points. The sums over the Fermi surface are at 300 K, without spin–orbit coupling. The plasma frequency is Drude's, unscreened. All electrons are taken to have one mean free path λ, which isn't calculated. Correlations that make electrons heavier are left out.", "These are the figures of the magnetic order that is given, and can change much with that order.", "The remaining notes are on the crystal's structure and ground state.", "r²SCAN puts the magnetic metals Cr, Fe and Co too low in energy beside many of their compounds, so one that has been made can seem unstable, most of all where that element is among its competing phases.", "r²SCAN can give a metal moments that are too large, or that the real one lacks, and can choose the wrong order."], "caution": "The crystal's structure or ground state is in some doubt; see the notes after the results.", "values": {"plasma_frequency_eV": 2.01, "rms_fermi_velocity_1e5_m_per_s": 2.2, "resistivity_times_mean_free_path_1e-16_ohm_m2": 28.7, "lowest_plasma_frequency_eV": 1.49, "highest_plasma_frequency_eV": 2.64, "resistivity_times_mean_free_path_along_best_axis_1e-16_ohm_m2": 17.0, "resistivity_times_mean_free_path_along_worst_axis_1e-16_ohm_m2": 48.7, "spin_polarisation_of_current_percent": 41}, "structure": {"cell": {"a": 14.831, "b": 3.697, "c": 8.867, "beta": 108.22}, "sites": [["Sc", "2a", 0, 0, 0], ["Sc", "4i", 0.1578, 0, 0.6983], ["Co", "2d", 0, 0.5, 0.5], ["Co", "4i", 0.0442, 0, 0.3338], ["Co", "4i", 0.2131, 0, 0.395], ["Co", "4i", 0.3201, 0, 0.0255], ["Co", "4i", 0.3786, 0, 0.807], ["Si", "4i", 0.2005, 0, 0.136], ["Si", "4i", 0.3613, 0, 0.5484], ["Si", "4i", 0.4641, 0, 0.2218]], "relaxed_in": "r²SCAN", "starting_structure": "a calculated one from the Alexandria database"}, "ground_state": {"method": "r²SCAN", "program": "dft", "energy_above_hull_meV_per_atom": 52, "magnetic_order": "ferrimagnetic", "kind_of_order_is_decided_in_this_method": false}, "notes_on_the_results": {"notes": ["The plasma frequency is 2.64 eV along b, 1.70 at 3° from [101] and 1.49 at 20° from c, with a root mean square of 2.01.", "The resistivity times λ is 17.0 × 10⁻¹⁶ Ω m² along b, 39.7 at 14° from the normal to the bc plane and 48.7 at 14° from c, with a harmonic mean of 28.7.", "The mean plasma frequency is 1.69 eV for the majority spin and 1.09 eV for the minority spin, which add in squares. In these sums the two spins have 0.25 and 0.16 states per eV and atom, with root-mean-square velocities of 2.38 and 1.89 × 10⁵ m/s. With one relaxation time, the current's spin polarisation is 41%, in favour of the majority spin.", "The remaining notes are on the crystal's structure and ground state.", "Another structure of this formula, one from OQMD in space group P6/mmm, lies 20 meV per atom below the crystal.", "The magnetic order is undecided, since the lowest states are too close to rank with confidence."]}, "run_times": {"this_property": ["r²SCAN single point with band energies, 6 runs (18 atoms, 480 k-points, spin-polarised): from 1.9 min to 3.5 min (both of those: bands at 320 k-points) on 16 vCPUs (Intel Xeon), summing to 14 min.", "BoltzTraP2, band interpolation and Boltzmann transport, 3 runs (18 atoms, 21 bands): from 5 s (109 irreducible k-points) to 6 s (702 irreducible k-points) on 4 vCPUs (AMD EPYC), summing to 17 s.", "Together these used 3.8 vCPU-hours."]}}